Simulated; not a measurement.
{"formula": "Hg2SeS", "space_group": "I-42d", "property": "Bader charges", "method": {"name": "r²SCAN+rVV10, with Bader's analysis of the density", "program": "our DFT code", "known_error": "In our tests on over 100 crystals, our DFT code's and VASP's mean charges of an element differed by 0.01 e in the median, and by about 0.3 e at most, in perchlorates, where our DFT code's match a calculation with all the electrons."}, "notes": ["A Bader charge is not an oxidation state: in a salt it's usually smaller, and in an alloy it also counts how the atoms share the space.", "Our own script averages the atoms' charges, and gives any maximum of the density on a bond between two like atoms of a non-metal or metalloid to those atoms.", "Electrons between the atoms, as in an electride, count as an atom's unless the density has a maximum there.", "The values leave out spin–orbit coupling."], "caution": "The crystal's structure or ground state is in some doubt; see the notes after the results.", "structure": {"cell": {"a": 6.021, "c": 12.019}, "sites": [["Hg", "8d", 0.2647, 0.25, 0.125], ["Se", "4a", 0, 0, 0], ["S", "4b", 0, 0, 0.5]], "relaxed_in": "r²SCAN+rVV10", "starting_structure": "a calculated one from the Alexandria database"}, "values": {"mean_charges_e": {"Hg": 0.51, "Se": -0.44, "S": -0.58}, "mean_basin_volumes_Å3": {"Hg": 26.2, "Se": 30.3, "S": 26.2}}, "ground_state": {"method": "r²SCAN+rVV10", "program": "our DFT code", "energy_above_hull_meV_per_atom": 35, "magnetic_order": "none"}, "notes_on_the_results": {"notes": ["The remaining notes are on the crystal's structure and ground state.", "The ground state's bands, in r²SCAN+rVV10, touch or overlap only slightly, and that functional can close a real gap."]}, "run_times": {"this_property": ["Our DFT code, r²SCAN+rVV10 single point with Bader charges (8 atoms, 392 k-points): 38 s on 4 vCPUs (AMD EPYC)."]}}